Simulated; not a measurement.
{"formula": "BaCu8P4", "space_group": "I4/m", "property": "a calculation that gave no result", "of": {"calculation": "the vibrations' shifts with pressure"}, "method": {"name": "the vibrations' shifts with pressure, for the crystal as relaxed in r²SCAN", "program": "dft"}, "structure": {"cell": {"a": 10.145, "c": 3.835}, "sites": [["Ba", "2a", 0, 0, 0], ["Cu", "8h", 0.0128, 0.3664, 0], ["Cu", "8h", 0.2286, 0.6604, 0], ["P", "8h", 0.233, 0.4235, 0]], "relaxed_in": "r²SCAN", "starting_structure": "a measured one from the Crystallography Open Database"}, "ground_state": {"method": "r²SCAN", "program": "dft", "energy_above_hull_meV_per_atom": 0, "magnetic_order": "none"}, "notes_on_the_results": {"notes": ["It was stopped before it finished."]}, "run_times": {"this_calculation": ["r²SCAN relaxation in a fixed cell, 5 runs (13 atoms, 648 k-points): from 22 s (1 step) to 55 s (4 steps) on 16 vCPUs (Intel Xeon), summing to 3.1 min.", "r²SCAN DFPT Γ-point phonons with their ground state (13 atoms, 648 k-points): 1.8 h on 16 vCPUs (Intel Xeon).", "r²SCAN DFPT Γ-point phonons with their ground state, unfinished (13 atoms, 648 k-points): 5.0 h on 16 vCPUs (Intel Xeon).", "Together these used 109 vCPU-hours."]}}